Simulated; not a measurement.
{"formula": "SrHfO3", "space_group": "Pm-3m", "property": "surface energy and band edges", "of": {"face": "(2 1 0)", "termination": "half a plane of SrO, with HfO2 at 0.92 Å beneath it as cut"}, "method": {"name": "r²SCAN on a slab, with HSE06 for the band edges that are marked so", "program": "dft", "known_error": "In our tests on ten faces, ionisation energies were on average 0.4 eV off in HSE06 and 0.8 in r²SCAN, and up to 1.1 and 1.7 too low (MgO), and seven faces' affinities 0.3 and 0.4 eV off on average, and up to 0.9 and 1.2; the surface energy is untested."}, "notes": ["The band edges are the crystal's own, and leave out the face's states in the gap.", "The cut leaves half of one plane on each side, and a face that ends in a whole plane can have very different values.", "The cut breaks 26.4 Sr–O (2.91 Å) and 7.9 Hf–O (2.06 Å) bonds per nm², for the two new faces together.", "The slab is bare and stoichiometric. A learned potential (PET-OMat) chose its cut and starting positions, from which r²SCAN relaxed it, with its middle held. A reconstruction may have been missed.", "The values leave out spin–orbit coupling.", "The remaining notes are on the crystal's structure and ground state.", "The gap in r²SCAN is typically 20 to 30% too narrow, by our tests."], "caution": "Some of these results are doubtful; see the notes after them.", "structure": {"cell": {"a": 4.118}, "sites": [["Sr", "1a", 0, 0, 0], ["Hf", "1b", 0.5, 0.5, 0.5], ["O", "3c", 0, 0.5, 0.5]], "relaxed_in": "r²SCAN", "starting_structure": "a calculated one from the Materials Project", "slab": {"atoms": 90, "thickness_A": 16.6, "surface_cell": {"a": 8.24, "b": 9.21, "gamma": 90.0}}}, "values": {"surface_energy_J_per_m2": 1.49, "ionisation_energy_eV": 4.78, "electron_affinity_eV": 0.41, "ionisation_energy_hse06_eV": 5.4, "electron_affinity_hse06_eV": 0.04, "gap_at_face_eV": 3.42, "filled_surface_states_above_valence_top_eV": 0.17, "empty_surface_states_below_conduction_bottom_eV": 0.79, "tensile_surface_stress_averaged_over_directions_N_per_m": 2.0, "outer_atoms_move_out_from_slab_middle_A": {"Sr": -0.45, "O": -0.25}}, "ground_state": {"method": "r²SCAN", "program": "dft", "energy_above_hull_meV_per_atom": 39, "magnetic_order": "none"}, "notes_on_the_results": {"notes": ["Relaxing moves Sr atoms by up to 1.1 Å, so the values are of a face that has rearranged, and may no longer end as it was cut.", "Relaxed in a learned potential, the crystal itself gains a little by distorting, which may have lowered this surface energy by up to 0.10 J/m².", "The lowest of the face's empty states lies only 1.19 eV under the vacuum level, and so may reach well outside the face.", "The surface stress isn't converged with thickness: a thinner slab gives 1.5 N/m.", "Another cut of this face gives 1.47 J/m², as the mean of its two sides.", "Another cut of this face, which the learned potential puts about as low or lower, wasn't calculated to the end or failed a check.", "The remaining notes are on the crystal's structure and ground state.", "The crystal lies 39 meV per atom above another structure of this formula, one from the Materials Project in space group Pnma."]}, "run_times": {"this_property": ["The learned potential PET-OMat, first guess at the structure, which DFT may not use (5 atoms): 21 s on 4 vCPUs (AMD EPYC).", "The learned potential PET-OMat, screening and relaxations of candidate slabs, 3 runs (at most 128 atoms): from 54 s (1 face) to 4.0 min (7 faces) on 16 vCPUs (AMD EPYC), summing to 6.2 min.", "r²SCAN single point, 12 runs: from 6 s (5 atoms, 150 k-points) to 60 s (30 atoms, 15 k-points, cell with vacuum) on 4 vCPUs (AMD EPYC), summing to 4.5 min.", "r²SCAN single point, 9 runs (cell with vacuum): from 19 s (50 atoms, 12 k-points) to 71 s (90 atoms, 9 k-points) on 16 vCPUs, summing to 5.8 min.", "r²SCAN relaxation in a fixed cell (20 atoms, 16 k-points, cell with vacuum, 6 steps): 24 s on 4 vCPUs (AMD EPYC).", "r²SCAN relaxation in a fixed cell, 9 runs (cell with vacuum): from 15 s (30 atoms, 16 k-points, 5 steps) to 1.7 min (90 atoms, 4 k-points, 7 steps) on 16 vCPUs (AMD EPYC), summing to 6.8 min.", "r²SCAN single point with band energies, 5 runs (cell with vacuum): from 15 s (30 atoms, 25 k-points, bands at 23 k-points) to 2.3 min (90 atoms, 9 k-points, bands at 14 k-points) on 16 vCPUs (AMD EPYC), summing to 5.6 min.", "r²SCAN single point with band energies (5 atoms, 5×5×5 k-mesh, bands at 1 k-point): 5 s on 4 vCPUs (AMD EPYC).", "HSE06 single point with band energies (5 atoms, 5×5×5 k-mesh, bands at 1 k-point): 6 s on 16 vCPUs (AMD EPYC).", "HSE06 single point, 3 runs (cell with vacuum): from 30 s (20 atoms, 9 k-points) to 10 min (50 atoms, 6 k-points) on 16 vCPUs (AMD EPYC), summing to 15 min.", "HSE06 single point (60 atoms, 4 k-points, cell with vacuum): 20 min on 32 vCPUs (AMD EPYC).", "Together these used 22 vCPU-hours.", "These runs were for 5 cuts of its faces together."]}}